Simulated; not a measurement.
{"series": "the step H in the O vacancy + H on a nearby anion → the vacancy + H₂, in a cell of charge +2, at the O vacancy of amorphous SiO₂ in a stack of amorphous SiO₂ on amorphous InGaZnO₄ (model 2), by its depth at interface 2, amorphous InGaZnO₄ over amorphous SiO₂", "what_changes": "its depth, and with it the local bonds and strain, which differ from site to site", "about": "These values are gathered from the members' own records, and the series may have further members that aren't given here. A pair of members is compared in the methods that have both. The methods disagree on it if two put it in opposite orders, each by more than any stated margin, and it's otherwise too close to tell if one is within that margin. Signs are counted likewise. A percentage is null where the mean size is within the margin. Agreement between methods doesn't show that they're right.", "quantities": [{"quantity": "the barrier from the start, in eV", "methods_and_checks": ["Plane-wave PAW DFT, with waves that fade out about a cutoff of 510 eV and end at 561, the one k-point (¼, ¼, ¼) and 0.01 eV of Gaussian smearing. A learned potential proposed each route, and r²SCAN and HSE06 each relaxed its ends and its elastic band, unless a member's note says otherwise. The other hybrids are single points on HSE06's path, and the other functionals on r²SCAN's. Each member has its own lowest route, so the partner atoms can differ, as well as what the series changes. A route has a start and an end. Each is this route's own local minimum, with the reactants or the products side by side, and their lowest form can lie well under it. Against 10 measured activation energies of H₂'s reaction with dangling bonds and of the H's loss, with zero-point terms, HSE06 was 0.35 eV off on average (16% of their size). That missed our marks, but beat predicting no change between like cases. The others' mean misses were: HISS 0.36 eV (17%), r²SCAN 0.39 eV (18%). At the Si and Ge of a channel, its barriers counted from H₂ in the gas were on average 0.33 eV too low (21%), and its energies to free an H atom 0.48 eV too high (18%). Some of the measured barriers count from H₂ dissolved in the oxide, which could move that first error by 0.1 eV (6%) either way. Those are all in Si, SiGe, SiC or SiO₂, and no other material's, passivant's or step's energy was checked."], "members": [{"member": "at a depth of 0.5 Å (O176, which was bonded to two Zn and one Si)", "note": "In r²SCAN another route's start, with the reactants placed otherwise, lies 1.01 eV under this one's, so the barrier from there is that much higher. The two paths differ in whether Zn42–H246 changes, so some of the functionals' spread may come from that.", "HSE06": 0.28, "HISS": 0.32, "r²SCAN": 0.22}, {"member": "at a depth of 1.8 Å (O100, which was bonded to one In and one Si)", "note": "The two paths differ in whether Zn59–O131 and In39–O101 change, so some of the functionals' spread may come from that.", "HSE06": 1.7, "HISS": 1.76, "r²SCAN": 1.55}], "agreement": {"margin": 0.05, "all methods": {"on_each_member's_sign": {"agree": 2, "disagree": 0}, "on_each_pair's_order": {"agree": 1, "disagree": 0}}, "HISS against HSE06": {"on_each_member's_sign": {"agree": 2, "disagree": 0}, "on_each_pair's_order": {"agree": 1, "disagree": 0}, "mean_difference": 0.05, "mean_absolute_difference_as_percent_of_the_mean_size": 5.1, "mean_absolute_difference_in_changes_between_members_as_percent_of_their_mean_size": 1.4}, "r²SCAN against HSE06": {"on_each_member's_sign": {"agree": 2, "disagree": 0}, "on_each_pair's_order": {"agree": 1, "disagree": 0}, "mean_difference": -0.105, "mean_absolute_difference_as_percent_of_the_mean_size": 10.6, "mean_absolute_difference_in_changes_between_members_as_percent_of_their_mean_size": 6.3}}}, {"quantity": "the reverse barrier, in eV", "methods_and_checks": ["Plane-wave PAW DFT, with waves that fade out about a cutoff of 510 eV and end at 561, the one k-point (¼, ¼, ¼) and 0.01 eV of Gaussian smearing. A learned potential proposed each route, and r²SCAN and HSE06 each relaxed its ends and its elastic band, unless a member's note says otherwise. The other hybrids are single points on HSE06's path, and the other functionals on r²SCAN's. Each member has its own lowest route, so the partner atoms can differ, as well as what the series changes. A route has a start and an end. Each is this route's own local minimum, with the reactants or the products side by side, and their lowest form can lie well under it. Against 10 measured activation energies of H₂'s reaction with dangling bonds and of the H's loss, with zero-point terms, HSE06 was 0.35 eV off on average (16% of their size). That missed our marks, but beat predicting no change between like cases. The others' mean misses were: HISS 0.36 eV (17%), r²SCAN 0.39 eV (18%). At the Si and Ge of a channel, its barriers counted from H₂ in the gas were on average 0.33 eV too low (21%), and its energies to free an H atom 0.48 eV too high (18%). Some of the measured barriers count from H₂ dissolved in the oxide, which could move that first error by 0.1 eV (6%) either way. Those are all in Si, SiGe, SiC or SiO₂, and no other material's, passivant's or step's energy was checked."], "members": [{"member": "at a depth of 0.5 Å (O176, which was bonded to two Zn and one Si)", "note": "In r²SCAN another route's start, with the reactants placed otherwise, lies 1.01 eV under this one's, so the barrier from there is that much higher. The two paths differ in whether Zn42–H246 changes, so some of the functionals' spread may come from that."}, {"member": "at a depth of 1.8 Å (O100, which was bonded to one In and one Si)", "note": "The two paths differ in whether Zn59–O131 and In39–O101 change, so some of the functionals' spread may come from that.", "HSE06": 1.07, "HISS": 1.11, "r²SCAN": 1.12}]}, {"quantity": "the reaction energy, in eV", "methods_and_checks": ["Plane-wave PAW DFT, with waves that fade out about a cutoff of 510 eV and end at 561, the one k-point (¼, ¼, ¼) and 0.01 eV of Gaussian smearing. A learned potential proposed each route, and r²SCAN and HSE06 each relaxed its ends and its elastic band, unless a member's note says otherwise. The other hybrids are single points on HSE06's path, and the other functionals on r²SCAN's. Each member has its own lowest route, so the partner atoms can differ, as well as what the series changes. A route has a start and an end. Each is this route's own local minimum, with the reactants or the products side by side, and their lowest form can lie well under it. Against 10 measured activation energies of H₂'s reaction with dangling bonds and of the H's loss, with zero-point terms, HSE06 was 0.35 eV off on average (16% of their size). That missed our marks, but beat predicting no change between like cases. The others' mean misses were: HISS 0.36 eV (17%), r²SCAN 0.39 eV (18%). At the Si and Ge of a channel, its barriers counted from H₂ in the gas were on average 0.33 eV too low (21%), and its energies to free an H atom 0.48 eV too high (18%). Some of the measured barriers count from H₂ dissolved in the oxide, which could move that first error by 0.1 eV (6%) either way. Those are all in Si, SiGe, SiC or SiO₂, and no other material's, passivant's or step's energy was checked."], "members": [{"member": "at a depth of 0.5 Å (O176, which was bonded to two Zn and one Si)", "note": "In r²SCAN another route's start, with the reactants placed otherwise, lies 1.01 eV under this one's, so the barrier from there is that much higher. The two paths differ in whether Zn42–H246 changes, so some of the functionals' spread may come from that.", "HSE06": -0.3}, {"member": "at a depth of 1.8 Å (O100, which was bonded to one In and one Si)", "note": "The two paths differ in whether Zn59–O131 and In39–O101 change, so some of the functionals' spread may come from that.", "HSE06": 0.63, "HISS": 0.65, "r²SCAN": 0.44}]}]}